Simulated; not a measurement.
{"formula": "C16H19NO4", "space_group": "P2_1", "property": "effective masses", "method": {"name": "r²SCAN+rVV10 without spin–orbit coupling or phonons, as the bare bands' conductivity masses, averaged over each edge's carriers at 300 K", "program": "The DFT code and BoltzTraP2 26.3.1"}, "notes": ["A carrier's mass is the harmonic mean over directions.", "The distance to the next band is the least at one k-point, among the states within 0.1 eV of the edge.", "A density-of-states mass gives the effective density of states at 300 K, and can lie under the conductivity mass where a band isn't parabolic.", "Values are capped at 50 mₑ. A heavier mass is only rough, and the interpolation's noise can make it far too light.", "Coordinates of k are in the reciprocal axes of the conventional cell.", "The remaining notes are on the crystal's structure and ground state.", "In a crystal of molecules, the gap in r²SCAN+rVV10 was typically 35 to 45% narrower than by G₀W₀ in our tests."], "caution": "Some of these results are doubtful; see the notes after them.", "values": {"electron_mass_mₑ": 42, "electron_masses_by_direction_mₑ": {"along b": 17, "at 9° from the normal to the bc plane": "over 50", "at 9° from c": "over 50"}, "electron_density_of_states_mass_mₑ": 14, "effective_density_of_conduction_states_at_300_K_per_cm3": 1.4e+21, "conduction_bottom_at": "zone-boundary point k = (0.5, 0, −0.5)", "distance_to_the_next_conduction_band_eV": 0.0, "hole_mass_mₑ": 39, "hole_masses_by_direction_mₑ": {"along b": 20, "at 7° from a": 44, "at 7° from the normal to the ab plane": "over 50"}, "hole_density_of_states_mass_mₑ": 14, "effective_density_of_valence_states_at_300_K_per_cm3": 1.4e+21, "valence_top_at": "zone-boundary point k = (0.5, 0, −0.5)", "distance_to_the_next_valence_band_eV": 0.0}, "structure": {"cell": {"a": 9.292, "b": 8.905, "c": 8.837, "beta": 103.11}, "sites": [["C", "2a", 0.0353, 0, 0.3871], ["C", "2a", 0.0022, 0.7742, 0.7092], ["C", "2a", 0.0503, 0.7541, 0.2335], ["C", "2a", 0.053, 0.6241, 0.7003], ["C", "2a", 0.1273, 0.8985, 0.3017], ["C", "2a", 0.1165, 0.8525, 0.797], ["C", "2a", 0.1655, 0.6429, 0.201], ["C", "2a", 0.1825, 0.9898, 0.1791], ["C", "2a", 0.1963, 0.6211, 0.7861], ["C", "2a", 0.2561, 0.8629, 0.4354], ["C", "2a", 0.2699, 0.9859, 0.5456], ["C", "2a", 0.2835, 0.605, 0.3465], ["C", "2a", 0.3099, 0.5076, 0.826], ["C", "2a", 0.333, 0.7335, 0.4551], ["C", "2a", 0.4432, 0.5354, 0.9533], ["C", "2a", 0.465, 0.7055, 0.584], ["H", "2a", 0.0083, 0.2058, 0.6836], ["H", "2a", 0.0325, 0.2784, 0.8732], ["H", "2a", 0.0333, 0.4289, 0.5571], ["H", "2a", 0.1057, 0.3166, 0.3455], ["H", "2a", 0.0896, 0.025, 0.0865], ["H", "2a", 0.112, 0.5394, 0.1504], ["H", "2a", 0.1327, 0.9685, 0.831], ["H", "2a", 0.219, 0.69, 0.1137], ["H", "2a", 0.2415, 0.0907, 0.2296], ["H", "2a", 0.243, 0.5204, 0.4181], ["H", "2a", 0.2584, 0.9227, 0.1295], ["H", "2a", 0.3801, 0.5531, 0.3167], ["H", "2a", 0.3739, 0.1931, 0.7359], ["H", "2a", 0.4551, 0.4456, 0.0396], ["H", "2a", 0.4631, 0.7707, 0.6878], ["H", "2a", 0.4756, 0.5859, 0.6116], ["H", "2a", 0.4362, 0.2387, 0.456], ["H", "2a", 0.4385, 0.6432, 1.0093], ["H", "2a", 0.4571, 1.0318, 0.0924], ["O", "2a", 0.1466, 0.0709, 0.511], ["O", "2a", 0.2346, 0.7615, 0.8453], ["O", "2a", 0.3697, 0.0193, 0.6563], ["O", "2a", 0.4045, 0.2864, 0.7946], ["N", "2a", 0.2879, 0.3847, 0.7465]], "relaxed_in": "r²SCAN+rVV10", "starting_structure": "a measured one from the Crystallography Open Database"}, "ground_state": {"method": "r²SCAN+rVV10", "program": "dft", "energy_above_hull_meV_per_atom": 224, "magnetic_order": "none"}, "notes_on_the_results": {"notes": ["Electrons, whose edge lies at the zone-boundary point k = (0.5, 0, −0.5): 17.4 mₑ along b, 97 at 9° from the normal to the bc plane and 240 at 9° from c, with a harmonic mean of 41.7. Their density-of-states mass, with all bands and valleys, is 14.3 mₑ. At the edge's own wavevector, the next band lies 0.08 eV higher. Among the states within 0.1 eV of the edge, that vertical distance falls to zero.", "Holes, whose edge lies at the zone-boundary point k = (0.5, 0, −0.5): 19.6 mₑ along b, 44.5 at 7° from a and 290 at 7° from the normal to the ab plane, with a harmonic mean of 38.9. Their density-of-states mass, with all bands and valleys, is 14.4 mₑ. At the edge's own wavevector, the next band lies 0.04 eV lower. Among the states within 0.1 eV of the edge, that vertical distance falls to zero.", "A check of the slopes at some points suggests that the interpolation makes the electrons about 8% too heavy.", "The remaining notes are on the crystal's structure and ground state.", "Its volume ends 7% smaller and its cell's c ends 7% shorter than in the measured structure from which it began. The calculation leaves out thermal and zero-point expansion."], "on_the_method": {"known_error": "We have no test on crystals of molecules or on bands as narrow as its electrons' and holes', whose masses depend strongly on the functional, and whose real carriers often hop as small polarons."}}, "run_times": {"this_property": ["r²SCAN+rVV10 single point with band energies, 4 runs (80 atoms, 18 k-points): from 41 s (bands at 28 k-points) to 4.7 min (bands at 320 k-points) on 16 vCPUs (Intel Xeon), summing to 11 min.", "BoltzTraP2, band interpolation and Boltzmann transport (80 atoms, 6 bands, 96 irreducible k-points): 2 s on 4 vCPUs (AMD EPYC).", "Together these used 3.1 vCPU-hours."]}}